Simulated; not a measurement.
{"formula": "CsIO3", "space_group": "R3m", "property": "relaxed structure and ground state", "method": {"name": "RPBE", "program": "dft", "in_general": "The crystal is relaxed with density functional theory in a plane-wave PAW code, using RPBE, a GGA functional, with spin. DFT starts from a learned potential's guess (PET-MAD or PET-OMat) where that lies near the starting structure, and from the starting structure too where the guess goes far. A few collinear magnetic orders are tried wherever a moment survives, and the relaxation keeps the starting symmetry unless such an order lowers it. All this is at 0 K, for perfectly ordered crystals, without zero-point energy, spin–orbit coupling, a Hubbard U or long-range dispersion forces."}, "structure": {"cell": {"a": 7.007, "c": 9.37}, "sites": [["Cs", "3a", 0, 0, 0], ["I", "3a", 0, 0, 0.4938], ["O", "9b", 0.1366, 0.8634, 0.4094]], "relaxed_in": "RPBE", "starting_structure": "a calculated one from the Open Quantum Materials Database", "before_relaxation": {"space_group": "R3m", "cell": {"a": 6.53, "c": 8.004}, "sites": [["Cs", "3a", 0, 0, 0], ["I", "3a", 0, 0, 0.4803], ["O", "9b", 0.1435, 0.8565, 0.373]]}}, "values": {"volume_Å3_per_atom": 26.56, "density_g_per_cm3": 3.85, "formation_energy_eV_per_atom": -0.811, "band_gap_eV": 3.69, "least_direct_gap_eV": 3.69, "magnetic_order": "none"}, "notes_on_the_results": {"notes": ["Relaxed CsIO₃: space group R3m, 5 atoms in the primitive cell, 26.56 Å³ per atom, 3.85 g/cm³", "Neighbours: Cs has 9 O (3 at 3.39 and 6 at 3.59 Å) [3 more O at 4.18 Å]. I has 3 O at 1.84 Å [IO₃ trigonal pyramid]. O has 1 I at 1.84 Å and 3 Cs (1 at 3.39 and 2 at 3.59 Å).", "Formation energy: −0.811 eV per atom, from bcc Cs (space group Im-3m), solid I₂ (space group Cmce) and O₂ molecules.", "Magnetism: no moments survive from a start with parallel spins.", "Band gap (RPBE): 3.69 eV, direct, at the zone-boundary point k = (0, 0, 1.5). Here k is in the reciprocal axes of the conventional cell."]}, "run_times": {"this_calculation": ["RPBE single point, 2 runs (5 atoms): 6 s (108 k-points, spin-polarised) and 9 s (324 k-points) on 4 vCPUs.", "RPBE relaxation, 2 runs (5 atoms): 9 s (80 k-points, 2 steps) and 12 s (108 k-points, 9 steps) on 4 vCPUs.", "RPBE single point with band energies, 2 runs (5 atoms, 80 k-points): 8 s (bands at 69 k-points) and 9 s (bands at 17 k-points) on 4 vCPUs.", "Together these used 3.5 vCPU-minutes."]}}